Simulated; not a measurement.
{"formula": "InSe3", "space_group": "P1", "property": "one free layer's structure and bands, and the energy to peel it off the crystal", "method": {"name": "r²SCAN+rVV10, with HSE06 for the gap that is marked so", "program": "dft", "known_error": "In our tests its exfoliation energies lay within the wide scatter of measurements for three crystals and 35% under the one measurement for a fourth, the gaps of 11 monolayers were on average a fifth narrower than tunnelling spectra give on a substrate (which itself narrows them), and the ionisation energies of three dichalcogenides were within 0.15 eV of the usual values on a substrate, so that with the narrow gaps their affinities came out 0.4 to 0.6 eV too large, while wide-gap BN's ionisation energy was 1.5 eV too small. Those tests were all without HSE06."}, "notes": ["Here k is in the reciprocal vectors of the layer's cell.", "The layer is polar, so its ionisation energies and affinities are for its lower face and then its upper one, by the heights in its structure.", "The layer's values leave out spin–orbit coupling.", "The shortest contact between the crystal's layers is Se–Se.", "The layer was relaxed with about 14 Å of vacuum between its images, keeping its symmetry, and wasn't tested for distortions or unstable vibrations. Its cell is converged to about 0.3% by its stress, with any steps made between relaxations in fixed cells.", "The space group and the ground state are the bulk crystal's, as are the sizes of the errors in the later notes, though their warnings about the method hold for the layer too."], "caution": "Some of these results are doubtful; see the notes after them.", "values": {"exfoliation_energy_meV_per_Å2": 17.8, "exfoliation_energy_meV_per_atom": 80, "layer_band_gap_eV": 1.18, "layer_gap_is_direct": null, "layer_least_direct_gap_eV": 1.18, "layer_least_direct_gap_at": "k = (0, 0.5)", "layer_band_gap_hse06_eV": 1.75, "layer_ionisation_energy_eV": [5.37, 5.29], "layer_electron_affinity_eV": [4.19, 4.12], "layer_step_in_vacuum_level_eV": 0.08, "layer_magnetic_order": "none", "layer_thickness_between_outermost_nuclei_Å": 4.63, "layer_strain_when_freed_percent": {"least": -1.6, "greatest": 0.5}, "layer_spacing_in_the_crystal_Å": 6.45, "shortest_contact_between_layers_Å": 3.34}, "structure": {"free_layer": {"layer_group_in_its_standard_setting": "p1", "cell": {"a": 4.087, "b": 8.876, "gamma": 102.07}, "columns": ["element", "x", "y", "height_Å"], "atoms": [["In", 0.3738, 0.6762, -0.832], ["In", 0.0183, 0.0037, 0.879], ["Se", 0.1449, 0.4409, -2.317], ["Se", 0.9525, 0.8661, -1.409], ["Se", 0.7343, 0.3442, -0.661], ["Se", 0.0522, 0.2922, 1.228], ["Se", 0.3516, 0.6336, 1.723], ["Se", 0.4679, 0.8999, 2.317]], "relaxed_in": "r²SCAN+rVV10"}, "bulk_crystal": {"cell": {"a": 4.08, "b": 6.963, "c": 8.953, "alpha": 69.69, "beta": 78.94, "gamma": 77.81}, "sites": [["In", "1a", 0, 0, 0], ["In", "1a", 0.4385, 0.7102, 0.3878], ["Se", "1a", 0.0301, 0.6368, 0.2178], ["Se", "1a", 0.036, 0.0206, 0.705], ["Se", "1a", 0.2864, 0.4695, 0.6763], ["Se", "1a", 0.3291, 0.1021, 0.3473], ["Se", "1a", 0.3964, 0.2156, 0.0602], ["Se", "1a", 0.8139, 0.7212, 0.724]], "relaxed_in": "r²SCAN+rVV10", "starting_structure": "a calculated one from the Alexandria database"}}, "ground_state": {"method": "r²SCAN+rVV10", "program": "dft", "energy_above_hull_meV_per_atom": 63, "magnetic_order": "none"}, "notes_on_the_results": {"notes": ["The layer's gap comes out indirect, with its valence top at Γ and its conduction bottom at k = (0, 0.5), but by under 0.1 eV, too little for the method to settle.", "In HSE06, by the DFT code, at the same positions and without spin–orbit coupling or a dipole correction, the layer's gap is 1.75 eV, direct or nearly so. The crystal's gap in HSE06 is 1.45 eV.", "The remaining notes are on the crystal's structure and ground state.", "At its size, the gap in r²SCAN+rVV10 is typically 20 to 40% too narrow, by our tests, and can be under half the real one."]}, "run_times": {"this_property": ["r²SCAN+rVV10 single point, 10 runs (8 atoms, 192 k-points): 13 to 20 s each on 16 vCPUs (AMD EPYC), summing to 2.9 min.", "r²SCAN+rVV10 single point, 2 runs (8 atoms, cell with vacuum): 46 s (18 k-points) and 72 s (32 k-points) on 4 vCPUs (AMD EPYC).", "r²SCAN+rVV10 relaxation in a fixed cell, 6 runs (8 atoms, 32 k-points, cell with vacuum): from 35 s (3 steps) to 96 s (6 steps) on 16 vCPUs (AMD EPYC), summing to 6.9 min.", "r²SCAN+rVV10 single point with band energies, 3 runs (8 atoms, 18 k-points, cell with vacuum): from 18 s (bands at 30 k-points) to 43 s (bands at 89 k-points) on 16 vCPUs (AMD EPYC), summing to 91 s.", "HSE06 single point with band energies (8 atoms, 18 k-points, bands at 3 k-points, cell with vacuum): 3.1 min on 32 vCPUs (AMD EPYC).", "HSE06 single point with band energies (8 atoms, 84 k-points, bands at 5 k-points): 3.2 min on 16 vCPUs (AMD EPYC).", "Together these used 5.6 vCPU-hours."]}}